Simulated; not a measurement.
{"formula": "Ca2GaBiP", "space_group": "P2_1/m", "property": "optical response and colour of a metal", "method": {"name": "r²SCAN+rVV10", "program": "dft", "known_error": "In our tests on 21 metals, its reflectance near 633 nm missed the measured one by 4 percentage points in the median, but by 19 to 28 in copper, TiN and AuAl₂, and in an earlier test by 38 in VN."}, "notes": ["The spectrum is that of independent particles, without local fields or spin–orbit coupling. The free electrons' damping isn't calculated, but taken as 0.1 eV. The transitions between bands are smeared by 0.1 eV, and their lifetimes, which would smooth peaks and dips, are left out.", "A reflectance is a flat surface's at normal incidence, and the colour is that of its mirror reflection in daylight. They and ε are means over polarisations. The film is free-standing and has that mean ε, and the sunlight is AM1.5G. The sphere is far smaller than the wavelength, and a value for a range is a mean over photon energy.", "The lowest plasmon is taken as the first energy at which ε₁ rises through zero with an ε₂ under 2, or under 5 if that zero is sharp. The strongest peak of energy loss can lie far higher. Over 8 eV ε₁ often grazes zero, so the plasmon can be many eV wide, and another zero could have counted. Its energy hasn't been tested against measurement."], "structure": {"cell": {"a": 7.182, "b": 4.273, "c": 9.347, "beta": 106.95}, "sites": [["Ca", "2e", 0.2181, 0.25, 0.4797], ["Ca", "2e", 0.2303, 0.25, 0.8859], ["Ga", "2e", 0.4955, 0.25, 0.2912], ["Bi", "2e", 0.7379, 0.25, 0.8299], ["P", "2e", 0.8238, 0.25, 0.3201]], "relaxed_in": "r²SCAN+rVV10", "starting_structure": "a calculated one from the Alexandria database"}, "values": {"unscreened_plasma_energy_of_free_electrons_eV": 2.18, "least_unscreened_plasma_energy_over_polarisations_eV": 1.5, "polarisation_of_plasmon_and_onset": "in the direction in which the crystal conducts best", "lowest_plasmon_eV": 13.22, "interband_onset_eV": null, "reflectance_percent": {"450 nm": 35, "550 nm": 36, "633 nm": 37, "650 nm": 38}, "permittivity_at_633_nm": {"ε1": 8.1, "ε2": 11}, "interband_ε2": {"0.5 eV": 3.2, "0.75 eV": 2.9, "1 eV": 4.4, "1.25 eV": 6.2, "1.5 eV": 9.3, "2 eV": 10, "3 eV": 11, "5 eV": 8.0}, "colour_CIELAB": {"L*": 66, "a*": 1, "b*": 0, "C*": 1}, "sunlight_absorbed_by_an_opaque_piece_percent": 64, "daylight_through_a_10_nm_film_percent": 40, "width_of_hyperbolic_range_eV": 0.0, "absorption_of_a_small_sphere_in_water_um2_per_um3": {"400 to 700 nm": 10, "700 to 1350 nm": 3.6}, "mean_interband_ε2_from_800_to_2500_nm": 5.1}, "ground_state": {"method": "r²SCAN+rVV10", "program": "dft", "energy_above_hull_meV_per_atom": 110, "magnetic_order": "none"}, "notes_on_the_results": {"notes": ["The free electrons' plasma energy is 2.18 eV (2.8 along b, 2.1 at 32° from a and 1.5 at 16° from c). The plasmon is given for light polarised in the direction in which the crystal conducts best. That polarisation's ε₁ first rises through zero at 0.68 eV, but with an ε₂ of 6.1 that is too damped to count as a plasmon. The lowest zero that is sharp, or has little loss, is the plasmon at 13.22 eV.", "Up to 8 eV, the mean ε₂ of the transitions between bands has local peaks of 11 at 1.8 eV, 16 at 3.4 eV and 11 at 4.6 eV. For light polarised in the direction in which the crystal conducts best, the ε₂ of the transitions between bands is already over 1 at 0.3 eV, the lowest energy that is looked at, so no onset is given. A clear window, in which it stays under 1 just above the plasmon, is looked for only where the plasmon lies under 5 eV.", "At 633 nm, by axis, ε is 7.3 + 6.6i at 6° from c, 7.6 + 14i along b and 9.6 + 11i nearly perpendicular to the bc plane. Depending on the polarisation, the reflectance runs from 30 to 43%, a contrast of 13 points.", "Between 0.5 and 5 eV, a small sphere of it in water absorbs with its most prominent peak at 0.63 eV, where its cross-section for each volume is 5.7 μm² per μm³ and ε is −3.3 + 6.5i for the polarisation that absorbs most. By 5 eV that cross-section has risen further, to 58. The sphere's plasmon needs ε₁ near −3.5 and a small ε₂.", "From 4.55 eV to 5.39 eV, ε₁ is negative for one polarisation and positive for another, and that is the widest of several such stretches. But to count as hyperbolic it has to be larger in size than ε₂ in both, and no such range is 0.05 eV wide. Within that stretch it comes nearest at 4.67 eV, where ε is −2.1 + 13i at 44° from a and 1.8 + 10i at 27° from c."]}, "run_times": {"this_property": ["r²SCAN+rVV10 single point with independent-particle optics (10 atoms, 240 k-points, 120-point k-mesh for the optics, 149 bands, k·p interpolation between the k-points): 19 s on 16 vCPUs (AMD EPYC)."]}}